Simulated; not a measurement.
{"material": "amorphous SiO₂/largely crystalline HfO₂ with an oxide layer of 50% La and 50% Nb, at 10.9×10¹⁴ cations/cm²", "family": "thinner and thicker dipole layers between amorphous silica and largely crystalline hafnia", "design": {"dopant": "La", "codopant": "Nb", "share": 50, "cations": 12}, "added_cations_1e14_per_cm2": {"La": 5.44, "Nb": 5.44}, "method": "Learned potentials made this structure. NEP89 quenched the two films, and PET-MAD relaxed them, and then, with every mass set to 25 u, melted the middle of the stack at 5000 K, held it at 3200 K for 4.5 ps, cooled it to 1400 K in 9 ps and then to 100 K, and relaxed it. r²SCAN at 500 eV (PAW, Γ point, dipole correction) then relaxed it for up to 12 steps, towards 0.12 eV/Å. Atoms tagged 0 stayed where the potentials put them, and those tagged 2 moved as one body. The undoped stacks' and crystalline oxides' values were calculated beforehand in the DFT code, with the same PAW files. A threshold shift is the vacuum step of a blank, which is the same stack with a layer of HfO₂, less this stack's. The blank's layer has as many cations as this one. What HSE06 adds to the blank is taken from a blank with eight. No cell was tested for whether bonds still join the silica to the hafnia.", "check_against_measurements": "At this dose the method failed its check. With La, Al and Y, mean shifts from the blank were 0.37 V off, where predicting no shift gives 0.29, though the three came out in the measured order. From the stack with no layer, which wasn't the check's zero, they were 0.20 V off. The measured values were interpolated or scaled from other doses, and the other elements and quantities are unchecked at this one. Measured with La alone, in other stacks: −55 mV for each 10¹⁴/cm² (Suarez-Segovia et al., IEEE Electron Device Letters), and −0.35 V from a cap of unknown dose (Sato et al., VLSI Symposium 2008). No measured shift was compared for Nb.", "limits": "There is no silicon channel, gate metal or fixed charge, and the layer was put at the interface by hand. The potentials have no explicit long-range electrostatics. PET-MAD's energies favour large dipoles more than r²SCAN's do, so it probably exaggerates differences between layers. The slab's free faces can set its gap. The melt's height is fixed by an assumed volume for each oxide, which the added thickness mostly repeats.", "note": "This is one small glass. Its step scatters from glass to glass by 0.6 to 1.2 V, depending on the layer, so only the mean of many is a prediction. A state's shares are as the DFT code divides it among the atoms, and another division would give other shares.", "zero_of_the_shifts": "The blank only adds HfO₂ to HfO₂, which should shift nothing, yet its vacuum step lies 0.41 ± 0.05 V from that of the stack with no layer, for an unknown cause. So the zero of these shifts is unsure by about that much, and those from the blank were mostly more negative than the measured ones.", "threshold_shift_of_all_cells_V": {"mean": -0.447, "standard_error": 0.075, "cells": 128, "mean_from_the_stack_with_no_layer": -0.037}, "r2SCAN": {"vacuum_step_hafnia_less_silica_eV": -2.176, "slab_gap_eV": 3.173, "highest_filled_state_shares": {"O": 0.95, "Si": 0.03, "Hf": 0.0, "La": 0.02, "Nb": 0.0}, "lowest_empty_state_shares": {"O": 0.32, "Si": 0.01, "Hf": 0.02, "La": 0.02, "Nb": 0.64}, "threshold_shift_V": 1.108, "largest_force_left_eV_per_angstrom": 0.097, "dopants": {"La": {"effective_coordination_number": 5.28, "oxygen_bond_angstrom": 2.447, "share_of_its_oxygens_on_Si": 0.41, "share_of_its_oxygens_on_Hf": 0.34}, "Nb": {"effective_coordination_number": 4.6, "oxygen_bond_angstrom": 1.92, "share_of_its_oxygens_on_Si": 0.2, "share_of_its_oxygens_on_Hf": 0.48}}, "Si_O_Si_bridges": 40, "oxygens_on_one_Si": 16, "O_O_bonds": 0}, "structure_from_the_learned_potentials": {"cell_angstrom": [10.5, 10.5, 31.0], "elements": "O O Si O Si O Si O O O O Si O Si O O Si O O O O O O Si O O O O Si O O O Si Si Si O O Si O O Si O Si O O Si Si O O Si O Si Si O Si Si O O O O O O O O O O O Si O O Si Si Hf O O Hf O Hf Hf O O O O O O Hf O Hf O O O O O Hf Hf O Hf Hf O O Hf Hf O O Hf Hf Hf O O Hf O Hf O O O O O O Hf Hf O O O Hf O Hf O O O O O O O O O O O O Hf O O O Hf Hf O La Nb O O Nb O O La O O O O O Nb La O La O O O O Nb O O La O O O O O Nb La O Nb O", "tags": "111000110001001010101111110011110111101001001100010100001011100110110101222222112212222211212222122111211211212111222212121211211121111121121121111111111111111111111111111111111111", "positions_angstrom": [[7.175, 2.812, 10.202], [3.499, 5.906, 9.567], [1.713, 7.668, 11.173], [10.055, 2.446, 8.919], [4.059, 4.326, 5.969], [10.076, 6.903, 7.761], [4.307, 6.978, 10.466], [9.089, 4.669, 9.585], [9.13, 8.247, 5.882], [6.52, 6.773, 7.724], [8.006, 0.011, 5.814], [3.919, 5.357, 17.053], [5.602, 4.932, 5.903], [1.937, 6.441, 5.661], [1.055, 7.573, 9.71], [5.473, 0.71, 6.552], [6.364, 5.85, 11.949], [7.048, 4.171, 7.956], [7.039, 7.308, 12.179], [9.766, 10.467, 7.668], [9.002, 0.292, 10.044], [3.257, 8.076, 10.994], [0.896, 7.577, 14.807], [3.459, 1.616, 9.438], [2.411, 1.009, 10.492], [9.604, 7.16, 12.129], [3.003, 5.303, 5.123], [2.064, 6.485, 7.287], [8.543, 0.438, 11.578], [5.035, 1.195, 9.707], [1.247, 4.522, 8.906], [5.459, 7.834, 9.725], [3.913, 1.186, 6.396], [8.336, 7.925, 11.447], [7.518, 4.229, 9.526], [3.908, 4.56, 15.683], [1.125, 8.861, 12.11], [9.46, 9.825, 6.177], [6.794, 5.333, 10.459], [7.665, 1.368, 8.009], [1.809, 9.397, 5.919], [8.062, 7.941, 9.833], [6.841, 5.403, 6.901], [6.835, 9.361, 7.928], [8.668, 9.39, 12.119], [10.474, 3.841, 9.642], [6.793, 7.977, 8.783], [0.389, 10.054, 5.394], [3.007, 0.001, 5.686], [3.637, 0.985, 15.977], [3.948, 2.685, 5.677], [2.896, 4.563, 8.903], [1.074, 7.456, 8.122], [0.328, 6.162, 5.356], [9.141, 1.09, 8.684], [9.542, 6.713, 6.234], [8.64, 8.094, 14.53], [3.537, 4.511, 7.45], [3.39, 3.245, 9.672], [6.946, 0.729, 11.623], [1.599, 6.19, 11.862], [3.166, 1.264, 7.841], [1.465, 8.93, 7.482], [0.43, 3.768, 11.229], [4.781, 6.138, 11.788], [2.218, 7.992, 5.157], [9.587, 1.365, 12.317], [6.027, 1.825, 10.838], [8.254, 5.712, 6.121], [0.152, 10.191, 14.261], [6.946, 0.243, 7.058], [1.01, 4.784, 12.427], [9.624, 8.817, 25.439], [2.62, 2.32, 23.87], [7.869, 4.724, 25.866], [7.872, 0.91, 24.351], [9.618, 2.322, 23.868], [4.371, 0.91, 24.354], [6.154, 7.756, 21.35], [8.201, 0.864, 22.312], [2.62, 7.568, 23.854], [0.872, 9.962, 25.871], [7.684, 6.046, 22.22], [7.875, 9.966, 25.872], [9.622, 5.04, 24.051], [6.122, 8.818, 25.443], [6.12, 10.294, 24.062], [0.873, 6.155, 24.334], [6.087, 5.89, 20.213], [6.759, 9.679, 21.316], [4.368, 9.965, 25.877], [0.262, 3.775, 21.892], [9.627, 7.568, 23.851], [2.622, 3.573, 25.452], [6.121, 3.576, 25.447], [7.869, 2.28, 25.823], [2.696, 7.179, 21.64], [9.62, 3.574, 25.45], [9.623, 10.294, 24.055], [7.471, 1.452, 19.991], [4.593, 2.43, 19.008], [6.698, 6.372, 18.329], [4.373, 2.278, 25.827], [6.707, 8.171, 19.377], [6.256, 1.38, 21.642], [0.872, 0.909, 24.35], [9.266, 2.423, 21.408], [2.105, 10.13, 19.068], [0.871, 7.519, 25.81], [9.642, 5.676, 21.266], [0.872, 4.718, 25.868], [1.396, 1.51, 18.6], [7.766, 4.826, 17.86], [5.079, 6.43, 17.232], [6.122, 5.041, 24.046], [7.874, 7.526, 25.805], [6.117, 2.32, 23.867], [2.623, 5.038, 24.054], [3.311, 10.27, 20.744], [7.872, 6.158, 24.332], [3.294, 9.913, 16.127], [4.373, 4.722, 25.868], [7.632, 7.338, 16.791], [2.621, 8.816, 25.442], [0.813, 1.203, 22.139], [1.991, 2.847, 21.901], [0.867, 2.275, 25.824], [0.143, 5.453, 19.319], [9.227, 7.454, 20.688], [7.082, 10.168, 17.447], [6.124, 7.571, 23.853], [6.157, 2.507, 17.829], [5.178, 3.109, 20.874], [1.882, 9.019, 21.57], [0.886, 6.397, 22.188], [2.537, 4.566, 20.786], [4.375, 7.525, 25.805], [4.538, 6.155, 22.236], [6.139, 4.659, 21.785], [2.621, 10.293, 24.058], [5.033, 0.56, 19.761], [4.296, 0.844, 22.252], [4.372, 6.157, 24.333], [9.493, 3.847, 18.252], [3.887, 4.386, 18.407], [1.352, 1.448, 12.434], [7.011, 1.808, 16.331], [2.182, 3.86, 13.092], [2.876, 1.811, 14.806], [8.193, 8.991, 16.167], [8.915, 2.097, 17.011], [5.098, 2.537, 11.92], [4.868, 3.316, 13.904], [4.327, 8.502, 21.09], [2.408, 6.977, 19.632], [0.024, 2.412, 14.657], [1.267, 3.536, 18.018], [9.117, 9.873, 19.549], [1.991, 5.202, 19.122], [8.465, 5.431, 14.891], [3.377, 1.704, 17.483], [1.463, 4.141, 15.449], [10.454, 5.019, 13.645], [2.419, 6.046, 17.195], [8.109, 0.368, 15.243], [8.793, 4.128, 20.219], [7.37, 10.12, 19.383], [5.245, 1.25, 15.601], [7.459, 3.217, 22.051], [1.771, 8.668, 17.071], [2.719, 1.924, 20.196], [9.834, 9.218, 16.803], [10.24, 2.065, 19.572], [0.886, 0.741, 16.828], [7.099, 3.228, 15.228], [10.398, 8.377, 13.555], [10.02, 9.235, 21.686], [9.954, 4.748, 16.45], [10.011, 0.985, 15.563], [6.674, 4.933, 13.221]]}, "structure_after_r2SCAN": {"cell_angstrom": [10.5, 10.5, 31.0], "elements": "O O Si O Si O Si O O O O Si O Si O O Si O O O O O O Si O O O O Si O O O Si Si Si O O Si O O Si O Si O O Si Si O O Si O Si Si O Si Si O O O O O O O O O O O Si O O Si Si Hf O O Hf O Hf Hf O O O O O O Hf O Hf O O O O O Hf Hf O Hf Hf O O Hf Hf O O Hf Hf Hf O O Hf O Hf O O O O O O Hf Hf O O O Hf O Hf O O O O O O O O O O O O Hf O O O Hf Hf O La Nb O O Nb O O La O O O O O Nb La O La O O O O Nb O O La O O O O O Nb La O Nb O", "tags": "111000110001001010101111110011110111101001001100010100001011100110110101222222112212222211212222122111211211212111222212121211211121111121121121111111111111111111111111111111111111", "positions_angstrom": [[7.217, 2.766, 10.189], [3.489, 5.906, 9.555], [1.703, 7.622, 11.179], [10.055, 2.446, 8.919], [4.059, 4.326, 5.969], [10.076, 6.903, 7.761], [4.297, 6.976, 10.453], [9.079, 4.668, 9.589], [9.13, 8.247, 5.882], [6.52, 6.773, 7.724], [8.006, 0.011, 5.814], [3.728, 5.132, 17.079], [5.602, 4.932, 5.903], [1.937, 6.441, 5.661], [1.054, 7.549, 9.713], [5.473, 0.71, 6.552], [6.316, 5.788, 11.94], [7.048, 4.171, 7.956], [7.038, 7.222, 12.164], [9.766, 10.467, 7.668], [9.046, 0.279, 10.046], [3.241, 8.055, 11.006], [0.862, 7.42, 14.792], [3.462, 1.615, 9.428], [2.422, 1.002, 10.489], [9.596, 7.077, 12.044], [3.003, 5.303, 5.123], [2.064, 6.485, 7.287], [8.515, 0.36, 11.562], [5.04, 1.189, 9.664], [1.242, 4.524, 8.904], [5.456, 7.836, 9.728], [3.913, 1.186, 6.396], [8.315, 7.852, 11.416], [7.518, 4.199, 9.521], [3.778, 4.349, 15.703], [1.104, 8.8, 12.136], [9.46, 9.825, 6.177], [6.754, 5.265, 10.462], [7.665, 1.368, 8.009], [1.809, 9.397, 5.919], [8.063, 7.901, 9.81], [6.841, 5.403, 6.901], [6.835, 9.361, 7.928], [8.631, 9.309, 12.096], [10.467, 3.842, 9.632], [6.793, 7.977, 8.783], [0.389, 10.054, 5.394], [3.007, 0.001, 5.686], [3.448, 0.789, 15.879], [3.948, 2.685, 5.677], [2.889, 4.559, 8.897], [1.074, 7.456, 8.122], [0.328, 6.162, 5.356], [9.141, 1.09, 8.684], [9.542, 6.713, 6.234], [8.6, 7.881, 14.48], [3.537, 4.511, 7.45], [3.39, 3.242, 9.664], [6.918, 0.638, 11.544], [1.581, 6.141, 11.873], [3.166, 1.264, 7.841], [1.465, 8.93, 7.482], [0.411, 3.728, 11.217], [4.75, 6.128, 11.775], [2.218, 7.992, 5.157], [9.509, 1.281, 12.374], [6.044, 1.788, 10.794], [8.254, 5.712, 6.121], [0.007, 10.01, 14.259], [6.946, 0.243, 7.058], [0.98, 4.728, 12.42], [9.334, 8.542, 25.387], [2.33, 2.044, 23.818], [7.579, 4.448, 25.814], [7.582, 0.634, 24.298], [9.328, 2.046, 23.815], [4.081, 0.634, 24.302], [5.934, 7.504, 21.267], [7.92, 0.6, 22.276], [2.33, 7.292, 23.802], [0.582, 9.686, 25.819], [7.409, 5.795, 22.181], [7.585, 9.69, 25.82], [9.332, 4.765, 23.999], [5.832, 8.543, 25.391], [5.83, 10.019, 24.009], [0.583, 5.88, 24.282], [5.885, 5.655, 20.13], [6.52, 9.413, 21.272], [4.078, 9.69, 25.824], [-0.018, 3.502, 21.834], [9.337, 7.292, 23.799], [2.332, 3.298, 25.4], [5.831, 3.301, 25.395], [7.58, 2.004, 25.771], [2.441, 6.938, 21.591], [9.33, 3.298, 25.397], [9.333, 10.019, 24.003], [7.243, 1.222, 19.974], [4.381, 2.178, 18.927], [6.522, 6.188, 18.256], [4.083, 2.002, 25.775], [6.467, 7.972, 19.297], [5.984, 1.121, 21.592], [0.582, 0.633, 24.297], [8.968, 2.144, 21.338], [1.912, 9.873, 18.975], [0.582, 7.244, 25.757], [9.369, 5.393, 21.209], [0.582, 4.442, 25.815], [1.169, 1.258, 18.545], [7.571, 4.631, 17.764], [4.845, 6.244, 17.274], [5.832, 4.766, 23.994], [7.584, 7.25, 25.753], [5.827, 2.045, 23.815], [2.334, 4.762, 24.001], [3.093, 9.993, 20.653], [7.582, 5.883, 24.28], [3.102, 9.721, 15.988], [4.083, 4.447, 25.816], [7.364, 7.138, 16.653], [2.331, 8.541, 25.39], [0.512, 0.916, 22.086], [1.695, 2.54, 21.835], [0.577, 1.999, 25.772], [-0.108, 5.17, 19.306], [8.908, 7.164, 20.607], [6.926, 9.971, 17.388], [5.834, 7.295, 23.801], [5.962, 2.251, 17.785], [4.942, 2.847, 20.807], [1.643, 8.779, 21.498], [0.604, 6.16, 22.13], [2.278, 4.235, 20.739], [4.085, 7.249, 25.753], [4.258, 5.867, 22.179], [5.877, 4.412, 21.698], [2.332, 10.017, 24.006], [4.842, 0.302, 19.709], [4.012, 0.576, 22.197], [4.082, 5.881, 24.28], [9.263, 3.613, 18.199], [3.689, 4.139, 18.407], [1.294, 1.322, 12.408], [6.807, 1.581, 16.257], [2.148, 3.795, 13.09], [2.709, 1.65, 14.716], [8.028, 8.777, 16.075], [8.719, 1.895, 16.952], [5.127, 2.514, 11.873], [4.719, 3.233, 13.844], [4.087, 8.216, 21.013], [2.152, 6.692, 19.616], [-0.131, 2.278, 14.66], [1.072, 3.278, 17.988], [8.872, 9.645, 19.539], [1.748, 4.916, 19.091], [8.32, 5.221, 14.89], [3.177, 1.472, 17.401], [1.33, 3.98, 15.424], [10.394, 4.934, 13.619], [2.209, 5.778, 17.189], [7.938, 0.158, 15.176], [8.491, 3.867, 20.161], [7.13, 9.897, 19.316], [5.065, 1.036, 15.53], [7.198, 2.972, 22.032], [1.605, 8.452, 16.965], [2.489, 1.629, 20.143], [9.627, 8.936, 16.817], [10.014, 1.823, 19.513], [0.67, 0.506, 16.776], [6.916, 3.024, 15.176], [10.352, 8.207, 13.529], [9.757, 8.928, 21.638], [9.807, 4.555, 16.451], [9.826, 0.823, 15.499], [6.562, 4.866, 13.225]]}, "run_times": ["melt and quench of 2 cells with the learned potential PET-MAD, 64 runs (180 atoms): 2,250 to 5,180 s each on 4 vCPUs (AMD EPYC, Intel Xeon).", "r²SCAN relaxation, 128 runs (180 atoms): 137 to 967 s each on 16 vCPUs (AMD EPYC, Intel Xeon).", "HSE06 single point, 4 runs (180 atoms): 591 to 1,078 s each on 16 vCPUs (AMD EPYC, Intel Xeon)."]}